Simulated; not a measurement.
{"formula": "RbTl(SeO4)2", "space_group": "R-3", "property": "Bader charges", "method": {"name": "r²SCAN, with Bader's analysis of the density", "program": "our DFT code", "known_error": "In our tests on over 100 crystals, our DFT code's and VASP's mean charges of an element differed by 0.01 e in the median, and by about 0.3 e at most, in perchlorates, where our DFT code's match a calculation with all the electrons."}, "notes": ["A Bader charge is not an oxidation state: in a salt it's usually smaller, and in an alloy it also counts how the atoms share the space.", "Our own script averages the atoms' charges, and gives any maximum of the density on a bond between two like atoms of a non-metal or metalloid to those atoms.", "The values leave out spin–orbit coupling.", "The remaining notes are on the crystal's structure and ground state.", "The gap in r²SCAN is typically 20 to 30% too narrow, by our tests."], "values": {"mean_charges_e": {"Rb": 0.91, "Tl": 1.82, "Se": 2.95, "O": -1.08}, "mean_basin_volumes_Å3": {"Rb": 27.2, "Tl": 15.3, "Se": 8.6, "O": 16.7}}, "structure": {"cell": {"a": 5.138, "c": 25.677}, "sites": [["Rb", "3a", 0, 0, 0], ["Tl", "3b", 0, 0, 0.5], ["Se", "6c", 0, 0, 0.2408], ["O", "6c", 0, 0, 0.3038], ["O", "18f", -0.0027, 0.3038, 0.2193]], "relaxed_in": "r²SCAN", "starting_structure": "a calculated one from the Alexandria database"}, "ground_state": {"method": "r²SCAN", "program": "our DFT code", "energy_above_hull_meV_per_atom": 0, "magnetic_order": "none"}, "run_times": {"this_property": ["Our DFT code, r²SCAN single point with Bader charges (12 atoms, 242 k-points): 28 s on 4 vCPUs (Intel Xeon)."]}}